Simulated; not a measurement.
{"material": "amorphous Ge₂₀Se₅₉Te₂₁", "nominal_atomic_percent": {"Ge": 20.0, "Se": 59.0, "Te": 21.0}, "how_its_cells_were_made": "A learned potential (a NEP) cooled 6 melts of about 100 atoms (starting temperature 1200 K) at 0.7 K/ps, under 0.3 GPa, and another, PET-MAD, annealed them. VASP, in r²SCAN+rVV10 without spin, then relaxed each glass's atoms and volume at 0 K. The melts were cooled under a load, which was chosen to bring six trial glasses near their measured densities. So fast a quench leaves more disorder than a real glass has, and the composition may really crystallise or unmix.", "cell": "Number 4 of 6. One cell's values scatter about the glass's.", "atoms_in_the_cell": {"Ge": 20, "Se": 59, "Te": 21}, "structure": {"method": "A learned potential's quench, last relaxed in r²SCAN+rVV10 by our DFT code.", "cubic_cell_side_angstrom": 14.783, "positions_angstrom": {"Ge": [[7.09, 14.45, 5.33], [8.65, 1.27, 14.63], [1.29, 7.41, 13.89], [9.33, 4.51, 1.19], [5.48, 12.92, 7.89], [11.91, 2.92, 14.08], [14.68, 11.84, 6.59], [3.03, 7.8, 7.52], [14.55, 1.53, 12.01], [0.39, 13.29, 12.54], [13.62, 11.72, 3.25], [8.14, 13.21, 2.31], [8.57, 10.38, 13.12], [1.29, 10.4, 13.27], [13.92, 5.4, 1.23], [2.76, 4.64, 1.13], [10.88, 11.26, 0.97], [7.15, 3.27, 11.63], [1.16, 14.23, 4.26], [7.46, 7.47, 0.09]], "Se": [[12.35, 2.49, 11.81], [14.76, 0.29, 14.05], [1.18, 12.17, 3.05], [14.11, 0.68, 3.44], [8.76, 12.91, 6.17], [10.26, 9.63, 5.42], [7.76, 12.29, 8.22], [7.5, 3.04, 0.88], [6.06, 9.22, 0.88], [13.28, 9.38, 2.95], [10.8, 3.82, 2.94], [8.09, 4.13, 6.15], [10.92, 1.08, 0.45], [8.63, 1.47, 12.27], [13.91, 11.32, 12.91], [8.4, 10.74, 10.76], [12.68, 12.27, 5.37], [7.7, 2.88, 9.36], [4.82, 3.14, 12.05], [3.64, 9.9, 8.62], [4.39, 12.9, 9.96], [12.13, 9.25, 0.89], [11.03, 7.72, 10.87], [14.24, 11.45, 8.89], [13.82, 6.64, 13.97], [2.57, 12.36, 12.91], [2.84, 5.66, 13.76], [1.14, 5.79, 2.45], [7.71, 5.57, 11.76], [9.4, 8.29, 13.78], [10.31, 11.95, 13.56], [8.28, 6.45, 2.07], [2.3, 2.33, 0.72], [12.33, 12.99, 1.71], [4.91, 5.19, 1.92], [8.35, 1.4, 4.32], [9.79, 14.5, 3.47], [10.47, 4.51, 6.66], [14.02, 5.54, 9.04], [6.27, 10.57, 13.75], [7.45, 14.04, 0.19], [0.95, 9.91, 5.53], [0.01, 14.46, 10.51], [5.21, 4.1, 3.95], [1.63, 8.54, 11.82], [6.52, 9.4, 5.88], [13.83, 3.08, 0.71], [11.51, 2.78, 7.98], [3.18, 6.32, 9.47], [1.3, 3.2, 11.46], [0.6, 8.23, 7.15], [3.19, 0.69, 4.21], [1.66, 9.27, 0.55], [8.94, 10.98, 2.31], [6.11, 6.31, 13.3], [1.17, 13.84, 6.62], [5.59, 0.34, 6.99], [6.1, 13.21, 3.55], [10.59, 4.89, 13.99]], "Te": [[6.25, 14.12, 11.28], [0.79, 2.92, 8.81], [3.33, 4.04, 8.32], [6.6, 4.86, 8.1], [11.69, 11.7, 8.95], [10.13, 0.61, 7.29], [0.13, 3.4, 5.73], [8.61, 7.75, 5.68], [12.08, 5.98, 3.06], [10.91, 14.21, 9.68], [7.34, 8.61, 9.91], [4.6, 0.76, 12.92], [4.1, 11.22, 6.48], [4.05, 0.87, 1.82], [12.91, 1.42, 5.65], [9.57, 7.39, 8.69], [12.03, 8.65, 7.03], [13.34, 5.56, 6.48], [4.19, 6.09, 5.58], [13.26, 7.97, 9.77], [5.12, 8.25, 4.1]]}}, "density": {"method": "The volume that VASP's r²SCAN+rVV10 gave after the learned potential's quench.", "known_error": "It was about 4% under the measured density in 32 chalcogenide glasses and films.", "g_per_cm3": 4.52}, "thermal_conductivity": {"method": "Calculated by the harmonic theory of Allen and Feldman, in r²SCAN+rVV10 without spin, by our plane-wave PAW DFT code. That relaxed the cell's atoms again at its volume, to 0.003 eV/Å, and found its force constants by perturbation theory, at 300 eV and Γ. They were interpolated to 4×4×4 wavevectors. The long-ranged forces of the Born charges are left out in this cell, and the levels there are smeared by 0.05 eV. A mode's diffusivity sums its couplings to the others by the heat flux, and we gave that sum's delta function a Gaussian's standard deviation of 0.34 meV, which is four spacings of the lower half of the modes. The modes have Bose–Einstein statistics, and the structure is frozen at every temperature. Anharmonicity, the long free paths of sound waves, any electrons' heat and a film's interfaces are left out.", "known_error": "It usually reads low, and it failed its check on changes. For about 35 chalcogenide glasses and films at room temperature, it gave a median of about 0.75 of the measured value, and 0.6 to 1.15 for eight in ten. Most bulk selenides read about 0.7, as did Ge₂Sb₂Te₅, the best-measured film, while one laboratory's films and two Te-rich glasses mostly read high. It followed the changes among bulk Ge–Ga–Se glasses, but among like tellurides it did worse than assuming none. Other temperatures are unchecked, and many such glasses soften or crystallise below 600 K.", "at_300_k_w_per_m_k": 0.132, "along_x_y_and_z_at_300_k_w_per_m_k": [0.125, 0.161, 0.111], "by_temperature_w_per_m_k": {"100 K": 0.122, "150 K": 0.128, "200 K": 0.13, "250 K": 0.132, "300 K": 0.132, "400 K": 0.133, "500 K": 0.134, "600 K": 0.134}, "notes_on_the_results": {"cautions": ["Its response to a field was very uneven, or off by over 10% by the program's estimate, so it was run again without the field."]}}, "run_times": ["r²SCAN+rVV10 relaxation, perturbation theory with a field and Allen–Feldman sums in our DFT code (100 atoms): 1,340 s on 16 vCPUs (AMD EPYC).", "r²SCAN+rVV10 relaxation, perturbation theory and Allen–Feldman sums in our DFT code (100 atoms): 1,153 s on 16 vCPUs (AMD EPYC)."]}